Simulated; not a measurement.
{"formula": "PdRuBr6", "space_group": "C2/m", "property": "Bader charges", "method": {"name": "r²SCAN+rVV10, with Bader's analysis of the density", "program": "our DFT code", "known_error": "In our tests on over 100 crystals, our DFT code's and VASP's mean charges of an element differed by 0.01 e in the median, and by about 0.3 e at most, in perchlorates, where our DFT code's match a calculation with all the electrons."}, "notes": ["Sites are numbered by element in the order of the structure's list, and are given only where an element's atoms differ by 0.05 e or more.", "A Bader charge is not an oxidation state: in a salt it's usually smaller, and in an alloy it also counts how the atoms share the space.", "Our own script averages the atoms' charges, and gives any maximum of the density on a bond between two like atoms of a non-metal or metalloid to those atoms.", "The remaining notes are on the crystal's structure and ground state.", "Without a U, the gap in r²SCAN+rVV10 of a compound with moments on an open d shell can be several times too narrow.", "r²SCAN+rVV10 can choose the wrong magnetic order, or give one to a crystal that really has none."], "caution": "The crystal's structure or ground state is in some doubt; see the notes after the results.", "values": {"mean_charges_e": {"Pd": 0.51, "Ru": 1.05, "Br": -0.26}, "charges_of_unlike_sites_e": {"Br1": -0.3, "Br2": -0.24}, "mean_basin_volumes_Å3": {"Pd": 17.7, "Ru": 14.2, "Br": 31.0}}, "structure": {"cell": {"a": 6.646, "b": 10.744, "c": 6.682, "beta": 114.15}, "sites": [["Pd", "2a", 0, 0, 0], ["Ru", "2d", 0, 0.5, 0.5], ["Br", "4i", 0.2851, 0, 0.7179], ["Br", "8j", 0.2408, 0.1588, 0.2447]], "relaxed_in": "r²SCAN+rVV10", "starting_structure": "a calculated one from the Alexandria database"}, "ground_state": {"method": "r²SCAN+rVV10", "program": "our DFT code", "energy_above_hull_meV_per_atom": 16, "magnetic_order": "antiferromagnetic"}, "notes_on_the_results": {"notes": ["The remaining notes are on the crystal's structure and ground state.", "The ground state leaves out spin–orbit coupling, which is strong on Ru, and can change or remove the moments, and with them the order and any gap."]}, "run_times": {"this_property": ["Our DFT code, r²SCAN+rVV10 single point with Bader charges (16 atoms, 90 k-points, spin-polarised): 77 s on 16 vCPUs (Intel Xeon)."]}}